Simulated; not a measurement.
{"formula": "K2FePuO6", "space_group": "Fm-3m", "property": "effective masses", "method": {"name": "r²SCAN+U without spin–orbit coupling or phonons, as the bare bands' conductivity masses, averaged over each edge's carriers at 300 K", "program": "The DFT code and BoltzTraP2 26.3.1", "known_error": "We have no test on magnets or on bands as narrow as its electrons', whose masses depend strongly on the functional and the U, and whose real carriers often hop as small polarons."}, "notes": ["The distance to the next band is the least at one k-point, among the states within 0.1 eV of the edge.", "A density-of-states mass is that of one band with both spins which would hold as many carriers.", "The moments are held in their order, which a real crystal may have lost at 300 K. Another order, even of nearly the same energy, can halve or double a heavy mass.", "These masses can depend strongly on the U, and with the same U two codes differed by a quarter in one of our tests. Real carriers in such a crystal may hop as small polarons, which are left out.", "In reality an actinide's 5f bands are much changed by spin–orbit coupling and by correlation, which are left out, so the figures for any edge that is made of them are only a rough guide.", "The remaining notes are on the crystal's structure and ground state.", "A partly filled 5f shell has several states in r²SCAN, and a calculation can end in one that is up to 0.1 eV per atom above the lowest, with another gap and another ranking of the magnetic orders.", "r²SCAN puts the filled 5f levels of plutonium too high and the empty ones too low, so the real gap may be much wider than r²SCAN's, as it was by 1.5 to 2 eV in our tests of three dioxides.", "With spin–orbit coupling a gap in r²SCAN+U is usually too narrow, so it needn't be nearer the real one than the gap without.", "r²SCAN+U can choose the wrong magnetic order, or give one to a crystal that really has none."], "caution": "Some of these results are doubtful; see the notes after them.", "structure": {"cell": {"a": 8.066}, "sites": [["K", "8c", 0.25, 0.25, 0.25], ["Fe", "4a", 0, 0, 0], ["Pu", "4b", 0.5, 0.5, 0.5], ["O", "24e", 0.2505, 0, 0]], "relaxed_in": "r²SCAN+U (U = 2.5 eV on Fe)", "starting_structure": "a calculated one from the Alexandria database"}, "values": {"electron_mass_mₑ": 3.5, "electron_density_of_states_mass_mₑ": 8.0, "effective_density_of_conduction_states_at_300_K_per_cm3": 5.7e+20, "conduction_bottom_at": "L", "distance_to_the_next_conduction_band_of_its_spin_eV": 0.0, "distance_to_the_conduction_bottom_of_the_other_spin_eV": 0.03, "hole_mass_mₑ": 2.9, "hole_density_of_states_mass_mₑ": 8.6, "effective_density_of_valence_states_at_300_K_per_cm3": 6.4e+20, "valence_top_at": "L", "distance_to_the_next_valence_band_of_its_spin_eV": 0.0, "distance_to_the_valence_top_of_the_other_spin_eV": 0.11}, "ground_state": {"method": "r²SCAN+U", "program": "dft", "energy_above_hull_meV_per_atom": 6, "magnetic_order": "ferromagnetic"}, "notes_on_the_results": {"notes": ["Two bands of one spin meet at the conduction bottom, to within 5 meV.", "Two bands of one spin meet at the valence top, to within 5 meV.", "HSE06 puts a band edge in another valley, so the masses may differ from these.", "The remaining notes are on the crystal's structure and ground state.", "The ground state's moments on plutonium are the spins alone, without the orbital moments that spin–orbit coupling brings. The real moments on plutonium, and their order, may be quite different, or they may vanish."]}, "run_times": {"this_property": ["r²SCAN+U single point with band energies (10 atoms, 7×7×7 k-mesh, bands at 22 k-points, spin-polarised): 26 s on 4 vCPUs (Intel Xeon).", "r²SCAN+U single point with band energies, 4 runs (10 atoms, 7×7×7 k-mesh, spin-polarised): from 15 s (bands at 129 k-points) to 23 s (bands at 249 k-points) on 16 vCPUs (Intel Xeon), summing to 72 s.", "BoltzTraP2, band interpolation and Boltzmann transport (10 atoms, 13 bands, 368 irreducible k-points): 8 s on 4 vCPUs (AMD EPYC).", "Together these used 21 vCPU-minutes."]}}